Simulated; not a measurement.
{"formula": "BaNi2F8", "space_group": "C2", "property": "refractive index and optical absorption", "method": {"name": "r²SCAN+U by independent particles, moved to HSE06's gap, without excitons, local fields, phonons or spin–orbit coupling", "program": "dft", "known_error": "We have no test on magnets, and in our tests on 54 other crystals with direct gaps over 1.2 eV, it missed the refractive index measured below the gap by 3% on average."}, "notes": ["The onsets share the error of HSE06's gap. In our tests on 44 magnetic insulators of 3d metals, HSE06 missed the measured gap, mostly an edge of absorption, by 0.7 eV on average, and was usually too wide.", "Coordinates of k are in the reciprocal axes of the conventional cell.", "The remaining notes are on the crystal's structure and ground state.", "In our tests on five chlorides and bromides, the gap in r²SCAN with a U was up to 1.5 eV too narrow. We have tested no fluoride, whose gap may be several eV too narrow.", "r²SCAN+U can choose the wrong magnetic order, or give one to a crystal that really has none."], "caution": "Some of these results are doubtful; see the notes after them.", "values": {"refractive_index_at_long_wavelengths": 1.7, "electronic_permittivity": 2.9, "refractive_index_at_589_nm": 1.78, "refractive_index_at_589_nm_by_polarisation": {"nearly perpendicular to the ab plane": 1.71, "along b": 1.8, "at 9° from a": 1.84}, "birefringence_at_long_wavelengths": 0.128, "birefringence_at_589_nm": 0.124, "abbe_number": 8.7, "onset_of_direct_absorption_at_1_per_μm_eV": 2.99, "onset_above_band_gap_eV": 0.1, "onset_of_direct_absorption_at_10_per_μm_eV": 3.02, "direct_absorption_at_589_nm_per_μm": 0, "efficiency_of_an_ideal_solar_cell_0.5_μm_thick_by_direct_absorption_percent": 4.5}, "structure": {"cell": {"a": 12.466, "b": 4.83, "c": 5.303, "beta": 107.49}, "sites": [["Ba", "2a", 0, 0, 0], ["Ni", "4c", 0.2482, 0.0908, 0.7468], ["F", "4c", 0.1065, 0.2037, 0.663], ["F", "4c", 0.1078, 0.4793, 0.165], ["F", "4c", 0.2044, 0.7905, 0.903], ["F", "4c", 0.206, 0.9011, 0.3949]], "relaxed_in": "r²SCAN+U (U = 2.4 eV on Ni)", "starting_structure": "a calculated one from the Alexandria database"}, "ground_state": {"method": "r²SCAN+U", "program": "dft", "energy_above_hull_meV_per_atom": 38, "magnetic_order": "ferromagnetic", "kind_of_order_is_decided_in_this_method": false}, "notes_on_the_results": {"notes": ["Every transition is moved up by 1.60 eV, which makes the least direct gap 2.99 eV, as in HSE06. The band gap in HSE06 is 2.89 eV, and without phonons nothing is absorbed between the two.", "The transition across r²SCAN+U's least direct gap, at a point near k = (0.33, 0.07, 0), is weak: its Kane energy 2|p|²/m is 0.03 eV, as a mean over polarisations. No transition at that point up to 3.0 eV higher has a mean Kane energy of 1 eV. But absorption is strong just above that gap, so the transition across the least direct gap doesn't describe the edge.", "Up to 10 eV, the mean ε₂, smoothed by 0.1 eV, has peaks of 1.4 at 3.7 eV, 2.6 at 5.9 eV, 1.6 at 7.5 eV and 1.2 at 8.7 eV.", "Sunlight (AM1.5G) offers 2.5 mA/cm² above the band gap of 2.89 eV, of which a film 500 nm thick on a mirror, with no reflection at its front, absorbs 1.9 by direct transitions. With only the radiative loss of a perfect absorber with that gap, a film's efficiency would be 4.5%. That is as uncertain as the absorption near the edge.", "The shift exceeds the gap that it corrects, so the strength of the absorption near the edge is uncertain. Where that absorption is strong, the index is uncertain too, even at long wavelengths. In a magnet one shift for all transitions is crude, and those within an ion's own shell, which colour many such crystals, are missing.", "The remaining notes are on the crystal's structure and ground state.", "The magnetic order is undecided, since the lowest states are too close to rank with confidence.", "The gap depends on the order: in r²SCAN+U and on the same k-points, another state, with opposed spins and no net moment, has a gap that is 0.17 eV wider."]}, "run_times": {"this_property": ["HSE06 single point with band energies (11 atoms, 48 k-points, bands at 6 k-points, spin-polarised): 51 s on 16 vCPUs (AMD EPYC).", "r²SCAN+U single point with independent-particle optics (11 atoms, 384 k-points, 101 bands, k·p interpolation between the k-points, spin-polarised): 45 s on 16 vCPUs (AMD EPYC).", "r²SCAN+U single point with independent-particle optics (11 atoms, 384 k-points, 1 k-point for the optics, 30 empty bands, spin-polarised): 89 s on 16 vCPUs (AMD EPYC).", "Together these used 49 vCPU-minutes."]}}